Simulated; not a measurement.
{"series": "the step the O vacancy + H₂ → 2 H on its cations, at the O vacancy of amorphous SiO₂ in a stack of monoclinic HfO₂(001) on amorphous SiO₂, by its depth at interface 1, monoclinic HfO₂(001) under amorphous SiO₂", "what_changes": "its depth, and with it the local bonds and strain, which differ from site to site", "about": "These values are gathered from the members' own records, and the series may have further members that aren't given here. A pair of members is compared in the methods that have both. The methods disagree on it if two put it in opposite orders, each by more than any stated margin, and it's otherwise too close to tell if one is within that margin. Signs are counted likewise. A percentage is null where the mean size is within the margin. Agreement between methods doesn't show that they're right.", "quantities": [{"quantity": "the barrier from the start, in eV", "methods_and_checks": ["Plane-wave PAW DFT, with waves that fade out about a cutoff of 510 eV and end at 561, the one k-point (¼, ¼, ¼) and 0.01 eV of Gaussian smearing. A learned potential proposed each route, and r²SCAN and HSE06 each relaxed its ends and its elastic band, unless a member's note says otherwise. The other hybrids are single points on HSE06's path, and the other functionals on r²SCAN's. Each member has its own lowest route, so the partner atoms can differ, as well as what the series changes. A route has a start and an end. Each is this route's own local minimum, with the reactants or the products side by side, and their lowest form can lie well under it. A site alone was relaxed once from the clean stack's structure, with no search for lower forms. Against 10 measured activation energies of H₂'s reaction with dangling bonds and of the H's loss, with zero-point terms, HSE06 was 0.35 eV off on average (16% of their size). That missed our marks, but beat predicting no change between like cases. The others' mean misses were: HISS 0.36 eV (17%), r²SCAN 0.39 eV (18%). At the Si and Ge of a channel, its barriers counted from H₂ in the gas were on average 0.33 eV too low (21%), and its energies to free an H atom 0.48 eV too high (18%). Some of the measured barriers count from H₂ dissolved in the oxide, which could move that first error by 0.1 eV (6%) either way. Those are all in Si, SiGe, SiC or SiO₂, and no other material's, passivant's or step's energy was checked."], "members": [{"member": "at a depth of -0.2 Å (O227, which was bonded to two Hf and one Si)", "HSE06": 0.82, "HISS": 0.85, "r²SCAN": 0.74, "r²SCAN+rVV10": 0.73, "RPBE": 1.05}, {"member": "at a depth of 0.6 Å (O266, which was bonded to one Hf and one Si)", "HSE06": 0.42, "HISS": 0.4, "r²SCAN": 0.33, "r²SCAN+rVV10": 0.33, "RPBE": 0.28}], "agreement": {"margin": 0.05, "all methods": {"on_each_member's_sign": {"agree": 2, "disagree": 0}, "on_each_pair's_order": {"agree": 1, "disagree": 0}}, "HISS against HSE06": {"on_each_member's_sign": {"agree": 2, "disagree": 0}, "on_each_pair's_order": {"agree": 1, "disagree": 0}, "mean_difference": 0.005, "mean_absolute_difference_as_percent_of_the_mean_size": 4.0, "mean_absolute_difference_in_changes_between_members_as_percent_of_their_mean_size": 12.5}, "r²SCAN against HSE06": {"on_each_member's_sign": {"agree": 2, "disagree": 0}, "on_each_pair's_order": {"agree": 1, "disagree": 0}, "mean_difference": -0.085, "mean_absolute_difference_as_percent_of_the_mean_size": 13.7, "mean_absolute_difference_in_changes_between_members_as_percent_of_their_mean_size": 2.5}, "r²SCAN+rVV10 against HSE06": {"on_each_member's_sign": {"agree": 2, "disagree": 0}, "on_each_pair's_order": {"agree": 1, "disagree": 0}, "mean_difference": -0.09, "mean_absolute_difference_as_percent_of_the_mean_size": 14.5, "mean_absolute_difference_in_changes_between_members_as_percent_of_their_mean_size": 0.0}, "RPBE against HSE06": {"on_each_member's_sign": {"agree": 2, "disagree": 0}, "on_each_pair's_order": {"agree": 1, "disagree": 0}, "mean_difference": 0.045, "mean_absolute_difference_as_percent_of_the_mean_size": 29.8, "mean_absolute_difference_in_changes_between_members_as_percent_of_their_mean_size": 92.5}}}, {"quantity": "the reverse barrier, in eV", "methods_and_checks": ["Plane-wave PAW DFT, with waves that fade out about a cutoff of 510 eV and end at 561, the one k-point (¼, ¼, ¼) and 0.01 eV of Gaussian smearing. A learned potential proposed each route, and r²SCAN and HSE06 each relaxed its ends and its elastic band, unless a member's note says otherwise. The other hybrids are single points on HSE06's path, and the other functionals on r²SCAN's. Each member has its own lowest route, so the partner atoms can differ, as well as what the series changes. A route has a start and an end. Each is this route's own local minimum, with the reactants or the products side by side, and their lowest form can lie well under it. A site alone was relaxed once from the clean stack's structure, with no search for lower forms. Against 10 measured activation energies of H₂'s reaction with dangling bonds and of the H's loss, with zero-point terms, HSE06 was 0.35 eV off on average (16% of their size). That missed our marks, but beat predicting no change between like cases. The others' mean misses were: HISS 0.36 eV (17%), r²SCAN 0.39 eV (18%). At the Si and Ge of a channel, its barriers counted from H₂ in the gas were on average 0.33 eV too low (21%), and its energies to free an H atom 0.48 eV too high (18%). Some of the measured barriers count from H₂ dissolved in the oxide, which could move that first error by 0.1 eV (6%) either way. Those are all in Si, SiGe, SiC or SiO₂, and no other material's, passivant's or step's energy was checked."], "members": [{"member": "at a depth of -0.2 Å (O227, which was bonded to two Hf and one Si)", "HSE06": 1.7, "HISS": 1.94, "r²SCAN": 1.66, "r²SCAN+rVV10": 1.63, "RPBE": 1.42}, {"member": "at a depth of 0.6 Å (O266, which was bonded to one Hf and one Si)", "HSE06": 1.94, "HISS": 2.1, "r²SCAN": 1.82, "r²SCAN+rVV10": 1.8, "RPBE": 1.76}], "agreement": {"margin": 0.05, "all methods": {"on_each_member's_sign": {"agree": 2, "disagree": 0}, "on_each_pair's_order": {"agree": 1, "disagree": 0}}, "HISS against HSE06": {"on_each_member's_sign": {"agree": 2, "disagree": 0}, "on_each_pair's_order": {"agree": 1, "disagree": 0}, "mean_difference": 0.2, "mean_absolute_difference_as_percent_of_the_mean_size": 11.0, "mean_absolute_difference_in_changes_between_members_as_percent_of_their_mean_size": 33.3}, "r²SCAN against HSE06": {"on_each_member's_sign": {"agree": 2, "disagree": 0}, "on_each_pair's_order": {"agree": 1, "disagree": 0}, "mean_difference": -0.08, "mean_absolute_difference_as_percent_of_the_mean_size": 4.4, "mean_absolute_difference_in_changes_between_members_as_percent_of_their_mean_size": 33.3}, "r²SCAN+rVV10 against HSE06": {"on_each_member's_sign": {"agree": 2, "disagree": 0}, "on_each_pair's_order": {"agree": 1, "disagree": 0}, "mean_difference": -0.105, "mean_absolute_difference_as_percent_of_the_mean_size": 5.8, "mean_absolute_difference_in_changes_between_members_as_percent_of_their_mean_size": 29.2}, "RPBE against HSE06": {"on_each_member's_sign": {"agree": 2, "disagree": 0}, "on_each_pair's_order": {"agree": 1, "disagree": 0}, "mean_difference": -0.23, "mean_absolute_difference_as_percent_of_the_mean_size": 12.6, "mean_absolute_difference_in_changes_between_members_as_percent_of_their_mean_size": 41.7}}}, {"quantity": "the reaction energy, in eV", "methods_and_checks": ["Plane-wave PAW DFT, with waves that fade out about a cutoff of 510 eV and end at 561, the one k-point (¼, ¼, ¼) and 0.01 eV of Gaussian smearing. A learned potential proposed each route, and r²SCAN and HSE06 each relaxed its ends and its elastic band, unless a member's note says otherwise. The other hybrids are single points on HSE06's path, and the other functionals on r²SCAN's. Each member has its own lowest route, so the partner atoms can differ, as well as what the series changes. A route has a start and an end. Each is this route's own local minimum, with the reactants or the products side by side, and their lowest form can lie well under it. A site alone was relaxed once from the clean stack's structure, with no search for lower forms. Against 10 measured activation energies of H₂'s reaction with dangling bonds and of the H's loss, with zero-point terms, HSE06 was 0.35 eV off on average (16% of their size). That missed our marks, but beat predicting no change between like cases. The others' mean misses were: HISS 0.36 eV (17%), r²SCAN 0.39 eV (18%). At the Si and Ge of a channel, its barriers counted from H₂ in the gas were on average 0.33 eV too low (21%), and its energies to free an H atom 0.48 eV too high (18%). Some of the measured barriers count from H₂ dissolved in the oxide, which could move that first error by 0.1 eV (6%) either way. Those are all in Si, SiGe, SiC or SiO₂, and no other material's, passivant's or step's energy was checked."], "members": [{"member": "at a depth of -0.2 Å (O227, which was bonded to two Hf and one Si)", "HSE06": -0.88, "HISS": -1.09, "r²SCAN": -0.91, "r²SCAN+rVV10": -0.9, "RPBE": -0.37}, {"member": "at a depth of 0.6 Å (O266, which was bonded to one Hf and one Si)", "HSE06": -1.52, "HISS": -1.71, "r²SCAN": -1.49, "r²SCAN+rVV10": -1.47, "RPBE": -1.48}], "agreement": {"margin": 0.05, "all methods": {"on_each_member's_sign": {"agree": 2, "disagree": 0}, "on_each_pair's_order": {"agree": 1, "disagree": 0}}, "HISS against HSE06": {"on_each_member's_sign": {"agree": 2, "disagree": 0}, "on_each_pair's_order": {"agree": 1, "disagree": 0}, "mean_difference": -0.2, "mean_absolute_difference_as_percent_of_the_mean_size": 16.7, "mean_absolute_difference_in_changes_between_members_as_percent_of_their_mean_size": 3.1}, "r²SCAN against HSE06": {"on_each_member's_sign": {"agree": 2, "disagree": 0}, "on_each_pair's_order": {"agree": 1, "disagree": 0}, "mean_difference": 0.0, "mean_absolute_difference_as_percent_of_the_mean_size": 2.5, "mean_absolute_difference_in_changes_between_members_as_percent_of_their_mean_size": 9.4}, "r²SCAN+rVV10 against HSE06": {"on_each_member's_sign": {"agree": 2, "disagree": 0}, "on_each_pair's_order": {"agree": 1, "disagree": 0}, "mean_difference": 0.015, "mean_absolute_difference_as_percent_of_the_mean_size": 2.9, "mean_absolute_difference_in_changes_between_members_as_percent_of_their_mean_size": 10.9}, "RPBE against HSE06": {"on_each_member's_sign": {"agree": 2, "disagree": 0}, "on_each_pair's_order": {"agree": 1, "disagree": 0}, "mean_difference": 0.275, "mean_absolute_difference_as_percent_of_the_mean_size": 22.9, "mean_absolute_difference_in_changes_between_members_as_percent_of_their_mean_size": 73.4}}}, {"quantity": "the top's height over the separated reactants, with the site neutral, any molecule in the gas and any carrier at the band edge of monoclinic HfO₂, in eV", "methods_and_checks": ["Plane-wave PAW DFT, with waves that fade out about a cutoff of 510 eV and end at 561, the one k-point (¼, ¼, ¼) and 0.01 eV of Gaussian smearing. A learned potential proposed each route, and r²SCAN and HSE06 each relaxed its ends and its elastic band, unless a member's note says otherwise. The other hybrids are single points on HSE06's path, and the other functionals on r²SCAN's. Each member has its own lowest route, so the partner atoms can differ, as well as what the series changes. A route has a start and an end. Each is this route's own local minimum, with the reactants or the products side by side, and their lowest form can lie well under it. A site alone was relaxed once from the clean stack's structure, with no search for lower forms. Against 10 measured activation energies of H₂'s reaction with dangling bonds and of the H's loss, with zero-point terms, HSE06 was 0.35 eV off on average (16% of their size). That missed our marks, but beat predicting no change between like cases. The others' mean misses were: HISS 0.36 eV (17%), r²SCAN 0.39 eV (18%). At the Si and Ge of a channel, its barriers counted from H₂ in the gas were on average 0.33 eV too low (21%), and its energies to free an H atom 0.48 eV too high (18%). Some of the measured barriers count from H₂ dissolved in the oxide, which could move that first error by 0.1 eV (6%) either way. Those are all in Si, SiGe, SiC or SiO₂, and no other material's, passivant's or step's energy was checked."], "members": [{"member": "at a depth of -0.2 Å (O227, which was bonded to two Hf and one Si)", "HSE06": 0.84, "HISS": 0.85, "r²SCAN": 0.72, "r²SCAN+rVV10": 0.62, "RPBE": 1.17}, {"member": "at a depth of 0.6 Å (O266, which was bonded to one Hf and one Si)", "HSE06": 2.19, "HISS": 2.28, "r²SCAN": 2.02, "r²SCAN+rVV10": 1.94, "RPBE": 2.48}], "agreement": {"margin": 0.05, "all methods": {"on_each_member's_sign": {"agree": 2, "disagree": 0}, "on_each_pair's_order": {"agree": 1, "disagree": 0}}, "HISS against HSE06": {"on_each_member's_sign": {"agree": 2, "disagree": 0}, "on_each_pair's_order": {"agree": 1, "disagree": 0}, "mean_difference": 0.05, "mean_absolute_difference_as_percent_of_the_mean_size": 3.3, "mean_absolute_difference_in_changes_between_members_as_percent_of_their_mean_size": 5.9}, "r²SCAN against HSE06": {"on_each_member's_sign": {"agree": 2, "disagree": 0}, "on_each_pair's_order": {"agree": 1, "disagree": 0}, "mean_difference": -0.145, "mean_absolute_difference_as_percent_of_the_mean_size": 9.6, "mean_absolute_difference_in_changes_between_members_as_percent_of_their_mean_size": 3.7}, "r²SCAN+rVV10 against HSE06": {"on_each_member's_sign": {"agree": 2, "disagree": 0}, "on_each_pair's_order": {"agree": 1, "disagree": 0}, "mean_difference": -0.235, "mean_absolute_difference_as_percent_of_the_mean_size": 15.5, "mean_absolute_difference_in_changes_between_members_as_percent_of_their_mean_size": 2.2}, "RPBE against HSE06": {"on_each_member's_sign": {"agree": 2, "disagree": 0}, "on_each_pair's_order": {"agree": 1, "disagree": 0}, "mean_difference": 0.31, "mean_absolute_difference_as_percent_of_the_mean_size": 20.5, "mean_absolute_difference_in_changes_between_members_as_percent_of_their_mean_size": 3.0}}}]}